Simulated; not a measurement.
{"formula": "SrCa2BiN", "space_group": "P4/mmm", "property": "point defect", "of": {"defect": "N vacancy"}, "method": {"name": "r²SCAN+rVV10 supercell at one k-point, searched from several starting structures in PBEsol, corrected for its size, and set against HSE06's band edges", "program": "VASP 6.6.1, with our DFT code for the band edges and the permittivity, and pydefect 0.10.1 for the correction", "known_error": "Seven anion vacancies' levels were 0.6 eV from measured ones on average; formation energies were 0.5 eV off for Schottky and Frenkel pairs, nearly all in halides, and a like calculation of neutral oxygen vacancies was 0.8 eV off."}, "notes": ["Charges from +3 to +1 were calculated, in a supercell of 50 atoms whose images lie 11.1 Å apart. There, at one mean-value k-point, away from Γ, VASP relaxed five defect structures with PBEsol, and then, with r²SCAN+rVV10, the best at each charge that the defect held. A relaxation stops, often at its first step in the second functional, once it is predicted to gain under 4 meV more in the first or 8 meV in the second, and that gain is counted. One that runs out of steps may have up to 50 meV left. The size correction (after Kumagai and Oba) uses a static permittivity of 24 to 31 by axis, from our DFT code's perturbation theory with r²SCAN. That functional gives this crystal a direct gap of only 0.51 eV, so the permittivity is a rough one, from a coarse k-mesh that avoids the points of high symmetry.", "The remaining notes are on the crystal's structure and ground state.", "The ground state's two gaps alone don't show whether spin–orbit coupling has inverted the bands.", "Without spin–orbit coupling, the gap in r²SCAN+rVV10 of a compound of Pb, Bi or Po can be far wider than the real one, as it is in PbTe and Bi₂Te₃.", "With spin–orbit coupling a gap in r²SCAN+rVV10 is usually too narrow, unless the bands are inverted, so it needn't be nearer the real one than the gap without."], "caution": "Some of these results are doubtful; see the notes after them.", "values": {"host_band_gap_eV": 0.83, "stable_charges": [2, 1, 0], "further_charges_may_be_stable": true, "transition_levels": [{"charges": "+2/+1", "above_valence_band_eV": 0.57, "below_conduction_band_eV": 0.26}, {"charges": "+1/0", "above_valence_band_eV": 0.82, "below_conduction_band_eV": 0.01, "kind": "shallow donor"}], "formation_energy_with_fermi_level_at_valence_band_top_eV": {"+3": -0.41, "+2": -0.94, "+1": -0.37, "0": 0.46}, "formation_energy_with_fermi_level_in_mid_gap_eV": -0.11, "growth_for_these_energies": {"favours_the_defect": "most", "chemical_potentials_from_elements_at_0_K_eV": {"N": -2.63}, "in_equilibrium_with": ["the phases into which the crystal would decompose, in its place", "elemental Sr", "solid Sr₃BiN from the Materials Project", "solid Sr₅Bi₃ from the Materials Project"]}, "opposite_growth": {"chemical_potentials_from_elements_at_0_K_eV": {"N": -1.03}, "in_equilibrium_with": ["the phases into which the crystal would decompose, in its place", "N₂ gas at 1000 K and 1 bar"], "adds_to_formation_energy_eV": 1.6}, "unpaired_electrons": {"+2": 1, "+1": 0}, "capture_of_a_carrier": {"charge_before": 1, "captures": "hole", "zero_phonon_line_eV": 0.57, "relaxation_energy_eV": 0.2, "mean_phonon_energy_meV": 35, "huang_rhys_factor": 5.8, "classical_barrier_to_nonradiative_capture_eV": 0.17, "emission_peak_if_radiative_eV": 0.37, "emission_width_at_300_K_eV": 0.26}}, "structure": {"cell": {"a": 4.905, "c": 5.155}, "sites": [["Sr", "1a", 0, 0, 0], ["Ca", "2e", 0, 0.5, 0.5], ["Bi", "1c", 0.5, 0.5, 0], ["N", "1b", 0, 0, 0.5]], "relaxed_in": "r²SCAN+rVV10", "starting_structure": "a calculated one from the Alexandria database"}, "ground_state": {"method": "r²SCAN+rVV10", "program": "our DFT code", "energy_above_hull_meV_per_atom": 20, "magnetic_order": "none"}, "notes_on_the_results": {"notes": ["Aligned by the mean electrostatic potential, HSE06's valence-band top lies 0.32 eV below r²SCAN+rVV10's, and its conduction-band bottom 0.06 eV above r²SCAN+rVV10's, whose gap is 0.45 eV with the supercell's settings. These values leave out spin–orbit coupling, which narrows the ground state's gap by 0.30 eV. Unless it is said below, a deep level stays put while those edges move, so its depth changes by that edge's shift.", "The level (+1/0) is shallow: no supercell had that charge, and a hydrogen-like model with a calculated band mass of 0.23 free-electron masses binds it by under 0.01 eV.", "At a charge of +2, with one unpaired electron and 63% of the atoms' spin on two Sr, four Ca and two N, its 4 nearest Ca (at first 2.45 Å away) move about 0.2 Å outwards, and its 2 nearest Sr (at first 2.58 Å away) move about 0.1 Å outwards. At a charge of +1, its 4 nearest Ca (at first 2.45 Å away) move about 0.15 Å outwards, and its 2 nearest Sr (at first 2.58 Å away) move about 0.1 Å outwards.", "These energies put the crystal 20 meV per atom above its competing phases of other formulas, which is within the functional's error, so it is taken as level with them, which narrows the chemical potentials' range or fixes them.", "At a charge of +1 the defect can capture a hole from the valence-band top, which frees 0.57 eV. The atoms then move, by 1.6 amu^½ Å in mass-weighted distance, and give 0.20 eV to phonons, so the emission peaks at 0.37 eV. Of that relaxation, 0.11 eV is the correction for the cell's size, mostly for the ions' polarisation beyond it. The motion and its forces are only those within the cell. By the forces that set off that motion, the phonons' mean energy is 35 meV, and so the Huang–Rhys factor is 5.8. That makes the band 0.20 eV wide at half its height in the cold, and 0.26 eV at 300 K. The two states' parabolas cross 0.17 eV up, which is the classical barrier to capture without light. Any error in HSE06's gap passes into these energies. Stiff modes rule the phonons' mean energy, so the Huang–Rhys factor is a lower bound. In our tests in GaN, this method's emission peaks were 0.15 to 0.9 eV too low.", "No run was made at a charge of 0, so a deeper state there isn't ruled out. No run was made at a negative charge, since the search stops where PBEsol shows no level of the defect's own for more electrons, so such a state isn't ruled out.", "N₂ is taken as no richer than at 1000 K and 1 bar, and all else is at 0 K. With the Fermi level less than 0.47 eV above the valence-band top its energy is below zero, so it would form until it had pushed the Fermi level back."]}, "run_times": {"this_property": ["Our DFT code, r²SCAN single point, 2 runs (5 atoms): 6 s (5×5×5 k-mesh) and 8 s (320 k-points) on 4 vCPUs (AMD EPYC).", "Our DFT code, r²SCAN single point with band energies, 2 runs (5 atoms, 192 k-points): 6 s (bands at 3 k-points) and 10 s (bands at 113 k-points) on 4 vCPUs (AMD EPYC).", "Our DFT code, HSE06 single point (5 atoms, 128 k-points): 16 s on 16 vCPUs (Intel Xeon).", "Our DFT code, r²SCAN single point with band energies (5 atoms, 216 k-points, bands at 4 k-points): 5 s on 4 vCPUs (Intel Xeon).", "Our DFT code, r²SCAN DFPT permittivity and Born charges with their ground state (5 atoms, 5×5×5 k-mesh): 3.0 min on 4 vCPUs (Intel Xeon).", "Our DFT code, r²SCAN DFPT Γ-point phonons with their ground state (5 atoms, 5×5×5 k-mesh): 9.0 min on 4 vCPUs (Intel Xeon).", "pydefect, finite-size charge corrections, 10 runs: 2 to 3 s each on 4 vCPUs, summing to 21 s.", "Its runs, timed or not, include those on the perfect crystal, and any on an element, but not those behind its hull of competing phases."]}}